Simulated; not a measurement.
{"formula": "Sr2Sb2O2Se3", "space_group": "C2/m", "property": "Seebeck coefficient against doping and temperature", "of": {"carriers": "holes"}, "method": {"name": "Boltzmann equation at a constant relaxation time, on HSE06's bands with spin–orbit coupling, as our own script fitted them to its levels and r²SCAN's", "program": "The DFT code and BoltzTraP2 26.3.1", "known_error": "In our tests on 16 doped crystals with gaps under 1 eV in r²SCAN, it missed 66 measured coefficients by 20 μV/K in the median, and nine in ten by under 70."}, "notes": ["BoltzTraP2 interpolated the bands from 519 k-points that symmetry leaves distinct, and misses further points near the edges by about 1 meV.", "Each mass is that of one parabolic band with as many holes and the same conductivity or Seebeck coefficient.", "The values without an axis are for grains of all orientations side by side. In so low a symmetry the axes are the conductivity's principal ones, which are found anew at each doping and temperature.", "While one sign of carrier conducts, the coefficient depends on how the relaxation time changes with energy, and not on its length. The second set of values has scattering in proportion to the density of states, which in doped crystals missed measurements by more, nearly always falling short, and sometimes had the wrong sign.", "Doping only moves the Fermi level in the static crystal's bands, which is crude at 10²¹ per cm³. Phonon drag and polarons are left out, and whether the crystal can be so doped or so heated isn't calculated.", "The remaining notes are on the crystal's structure and ground state.", "A measured crystal that otherwise matches it is reported with a distortion to a lower symmetry, which the calculated one lacks."], "caution": "Some of these results are doubtful; see the notes after them.", "values": {"net_doping_per_cm3": [1e+18, 1e+19, 1e+20, 1e+21], "seebeck_coefficient_microvolt_per_K": {"300 K": [410, 219, 82, 31], "600 K": [517, 323, 158, 59], "900 K": [585, 395, 215, 82]}, "seebeck_coefficient_with_scattering_by_density_of_states_microvolt_per_K": {"300 K": [360, 174, 33, 1], "600 K": [446, 252, 82, 15], "900 K": [500, 306, 127, 31]}, "seebeck_coefficient_by_axis_microvolt_per_K": {"best conducting": {"300 K": [404, 213, 77, 31], "600 K": [508, 313, 151, 59], "900 K": [579, 386, 208, 82]}, "second": {"300 K": [429, 237, 94, 31], "600 K": [540, 345, 174, 60], "900 K": [597, 414, 230, 84]}, "third": {"300 K": [404, 212, 78, 27], "600 K": [509, 314, 152, 50], "900 K": [580, 385, 206, 71]}}, "conductivity_over_relaxation_time_1e18_per_ohm_m_s": {"300 K": [0.076, 0.76, 7.3, 63], "600 K": [0.074, 0.74, 7.2, 61], "900 K": [0.072, 0.71, 6.9, 58]}, "conductivity_over_relaxation_time_by_axis_1e18_per_ohm_m_s": {"best conducting": {"300 K": [0.15, 1.5, 13, 100], "600 K": [0.14, 1.4, 13, 100], "900 K": [0.13, 1.3, 12, 96]}, "second": {"300 K": [0.056, 0.58, 7.0, 73], "600 K": [0.065, 0.66, 7.2, 70], "900 K": [0.07, 0.7, 7.2, 66]}, "third": {"300 K": [0.019, 0.19, 1.6, 13], "600 K": [0.017, 0.17, 1.6, 12], "900 K": [0.016, 0.16, 1.5, 11]}}, "undoped_seebeck_coefficient_microvolt_per_K": {"600 K": -56, "900 K": 0}, "undoped_seebeck_coefficient_with_scattering_by_density_of_states_microvolt_per_K": {"600 K": 353, "900 K": 290}, "undoped_seebeck_coefficient_by_axis_microvolt_per_K": {"best conducting": {"600 K": -551, "900 K": -316}, "second": {"600 K": 450, "900 K": 310}, "third": {"600 K": 772, "900 K": 555}}, "undoped_conductivity_over_relaxation_time_1e18_per_ohm_m_s": {"600 K": 0.00011, "900 K": 0.0087}, "undoped_conductivity_over_relaxation_time_by_axis_1e18_per_ohm_m_s": {"best conducting": {"600 K": 0.00018, "900 K": 0.013}, "second": {"600 K": 0.00015, "900 K": 0.011}, "third": {"600 K": 1.6e-05, "900 K": 0.0012}}, "undoped_carriers_of_each_sign_per_cm3": {"600 K": 760000000000000.0, "900 K": 6.3e+16}, "fermi_level_below_the_valence_band_top_eV": {"300 K": [-0.06, 0.01, 0.14, 0.44], "600 K": [-0.17, -0.05, 0.12, 0.43], "900 K": [-0.32, -0.14, 0.07, 0.41]}, "conductivity_mass_in_electron_masses": {"300 K": [0.37, 0.37, 0.39, 0.45], "600 K": [0.38, 0.38, 0.39, 0.46], "900 K": [0.4, 0.4, 0.41, 0.49]}, "seebeck_mass_in_electron_masses": {"300 K": [0.52, 0.53, 0.62, 1.0], "600 K": [0.6, 0.61, 0.71, 1.0], "900 K": [0.71, 0.72, 0.79, 0.95]}, "highest_power_factor_over_relaxation_time_1e10_W_per_m_K2_s": {"300 K": 7.2, "600 K": 24, "900 K": 45}, "doping_at_that_power_factor_per_cm3": {"300 K": 3e+20, "600 K": 4e+20, "900 K": 5e+20}, "seebeck_coefficient_at_that_power_factor_microvolt_per_K": {"300 K": 54, "600 K": 91, "900 K": 120}, "with_a_coefficient_of_at_least_100_microvolt_per_K": {"highest_power_factor_over_relaxation_time_1e10_W_per_m_K2_s": {"300 K": 4.5, "600 K": 24}, "doping_at_that_power_factor_per_cm3": {"300 K": 6e+19, "600 K": 3e+20}, "seebeck_coefficient_at_that_power_factor_microvolt_per_K": {"300 K": 100, "600 K": 101}}, "gap_of_these_bands_eV": 1.12}, "structure": {"cell": {"a": 13.393, "b": 4.036, "c": 9.559, "beta": 123.41}, "sites": [["Sr", "4i", 0.1022, 0, 0.3938], ["Sb", "4i", 0.3082, 0, 0.8553], ["O", "4i", 0.3137, 0, 0.6547], ["Se", "2a", 0, 0, 0], ["Se", "4i", 0.3686, 0, 0.2966]], "relaxed_in": "r²SCAN", "starting_structure": "a measured one from the Crystallography Open Database"}, "ground_state": {"method": "r²SCAN", "program": "dft", "energy_above_hull_meV_per_atom": 0, "magnetic_order": "none"}, "notes_on_the_results": {"notes": ["The bands are r²SCAN's, corrected by a fit to HSE06's own levels at 41 k-points. Near the edges the fit misses a point that is left out of it by about 2 meV, on average.", "The bands have a gap of 1.12 eV, against a gap of 0.88 eV in r²SCAN with spin–orbit coupling.", "Within 0.3 eV of their top, the valence bands have maxima at the zone-boundary point k = (1, 0, 0) (one valley) and at a point near k = (0.01, 0.24, 0.49) (2 valleys, 0.17 eV lower). Here k is in the reciprocal axes of the conventional cell. Valleys with a barrier of under 15 meV between them count as one.", "The undoped values hang on the gap, and the coefficient above all on the assumption that electrons and holes have the same relaxation time. At 600 K the two sets disagree even in its sign, so the bands alone don't settle it. At 600 and 900 K they hold only for a perfect crystal, since a real one's defects can outnumber so few carriers. At 600 K the coefficient can be tens of μV/K off, since the sums count no state over 18 kT from the Fermi level. At 300 K the gap is too wide for the sums to give them.", "The highest power factor is sought among the dopings of 10¹⁷ to 10²¹ per cm³ that give the coefficient the carriers' own sign, and leave the Fermi level within 0.5 eV of the gap. At 300 and 600 K its coefficient is under 100 μV/K in size, so the carriers' own conduction of heat would leave a poor thermoelectric.", "The remaining notes are on the crystal's structure and ground state.", "The crystal's relaxation began in space group P2_1/c with 18 atoms in the primitive cell, and ended within 0.03 Å of the higher symmetry of space group C2/m.", "Without spin–orbit coupling, a narrow gap in r²SCAN of a compound of Sb, Te, Hg or Tl can be too wide as well as too narrow."]}, "run_times": {"this_property": ["r²SCAN+SOC single point with band energies, 8 runs (9 atoms, 108 k-points): from 11 s (bands at 4 k-points) to 38 s (bands at 129 k-points) on 16 vCPUs (AMD EPYC), summing to 3.4 min.", "Gaussian-process model of a hybrid's correction to the bands, 3 runs: 1 to 2 s each on 4 vCPUs (AMD EPYC), summing to 5 s.", "HSE06+SOC single point with band energies, 2 runs (9 atoms, 24 k-points, light settings): 79 s (bands at 12 k-points) and 93 s (bands at 18 k-points) on 16 vCPUs (AMD EPYC).", "BoltzTraP2, band interpolation and Boltzmann transport (9 atoms, 4 bands, 519 irreducible k-points): 6 s on 4 vCPUs (AMD EPYC).", "BoltzTraP2, band interpolation and search for valleys (9 atoms, 4 bands, 519 irreducible k-points): 5 s on 4 vCPUs (AMD EPYC).", "Together these used 1.7 vCPU-hours."]}}